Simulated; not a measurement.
{"title": "Selective deposition: Ru(EtCp)₂ [bis(ethylcyclopentadienyl)ruthenium] on a layer of the inhibitor thiophene on bare Ru(0001)", "layer": {"each_molecule_binds_by": "thiophene → C₄H₄S*", "molecules_in_the_full_cell": 4, "molecules_per_nm2": 2.5, "note": "The layer is taken as given here, whether or not it would form and last at a process's temperature."}, "notation": "A star marks what is bound to the surface, and an inhibitor's group is written as its formula in square brackets.", "series": [{"series": "Selective deposition: Ru(EtCp)₂ [bis(ethylcyclopentadienyl)ruthenium] on a layer of thiophene on each surface", "what_changes": "the surface"}, {"series": "Selective deposition: each precursor on a layer of thiophene on bare Ru(0001)", "what_changes": "the precursor"}, {"series": "Selective deposition: Ru(EtCp)₂ [bis(ethylcyclopentadienyl)ruthenium] on a layer of each inhibitor on bare Ru(0001)", "what_changes": "the inhibitor"}], "method": {"slab": "The slab was cut from the bulk crystal, with 4 atomic layers. The lowest 2 are held at the bulk's places. Its pattern was then repeated in a wider cell. Learned potentials proposed the layer's packing. For this record DFT relaxed all but the 50 held atoms of the slab's 136 (Ru₁₀₀C₁₆H₁₆S₄), in a periodic cell of 13.49 by 13.49 Å at 120° (1.57 nm²) that is 27.5 Å high. Those atoms and that height are the full layer's.", "dft": "Plane-wave PAW DFT, with a cutoff of 510 eV (around which the plane waves fade out), a 2×2 mesh of k-points shifted from Γ by 0.5 and 0.5 of a step, Gaussian smearing of 0.2 eV and a dipole correction. Each gas is one molecule in a box, at the same cutoff. Structures were converged on r²SCAN+rVV10's own forces, to 0.05 eV/Å, or at worst 0.1, unless a doubt says otherwise, by our optimiser, in which a learned potential only chooses the next point. Each energy is then a single point with a search for lower electronic states, magnetic ones included. The values in optB88-vdW and rev-vdW-DF2 are such single points on r²SCAN+rVV10's structures, and not those methods' own minima or saddles.", "search": "The structures were proposed by the potential PET-MAD (PET-MAD-S 1.6, learned from r²SCAN without spin), with D3(BJ) added. For binding, the whole precursor was dropped on the layer from up to 32 starts, and the lowest were briefly annealed with the layer. A reaction's own start counts as bound too, unless the potential's way in to it has a hump that would hinder it. A lower start behind such a hump is noted, or listed as a reaction if it binds by over 1.8 eV. Each search's energies count from the lowest, in DFT, of a few forms of the layer alone, among them any lower one that it had itself made. These reactions were searched, unless a note says otherwise: the sort that is fastest on the clean face and up to two others, at the roomiest places that the layer leaves, and the likeliest of a few sorts of attack on the inhibitor. For each, the precursor was lowered into the layer from up to 32 starts, held with its bonds half made, and annealed. The lowest structures were climbed to saddles, or scanned along those bonds. Where the top was low, the precursor was also drawn back out by stages, to look for a higher point on its way in. DFT then converged the best path's top and its products, but didn't follow the path between them. A saddle has a negative curvature in DFT along the reacting bonds, and may have soft unstable motions besides. Where none was reached, the top is a structure that springs held, without the springs' energy, which can lie above or below the true saddle. Where the way in has a top too, the values are for the one whose free energy at 500 K is estimated to be higher, and each rate takes whichever is higher by its own method and temperature. A second learned potential also annealed some of the best structures, and its structure is used where DFT found that clearly lower. A lower pose or path, or another reaction altogether, may exist.", "states": "All of these are r²SCAN+rVV10's, unless a key names another method. An atom's number is its place in the cell, and a bonded neighbour is any atom within about 1.3 times the sum of the covalent radii, which at a saddle can be a mere contact. Energies count from the surface before the step, with any arriving gas far away. The dipole is the whole cell's, and is positive where its positive end is on top. The room above a site is the mean distance to the inhibitors' nearest heavy atom from points 1.5, 3 and 4.5 Å above it, each counted up to 6 Å. Positions are those of the precursor and the atoms that hold it, with the vacuum along +z.", "rates": "Rates are by transition-state theory, from each named method's energies on r²SCAN+rVV10's structures, with a value for each temperature. The spread is the range of the methods' logarithms. rev-vdW-DF2 and optB88-vdW are close kin, so their agreement shows little. Gases are ideal, with their translation, rigid rotation, symmetry number and spin. Estimated vibrations come from a rule of ours, which turns a gas's rigid motions into soft vibrations and is fitted to calculated ones, so their prefactors are only typical ones. On 919 calculated states, most of them outside that fit, it misses the free energy's thermal part by 12% on average (about 13-fold in a rate at 280 °C), and by far more with bulky ligands, so it's shifted to match a like calculated state where there is one. For a bulky precursor that is bonded or reacting on an insulator's layer, that shift instead comes from fits of ours to how tightly its structure is held, made on about 4,000 calculated states. With each face left out in turn, they miss those states' thermal part by 5% on average (about threefold in a rate at 250 °C). They're less sure in the most crowded states, and at a top that is no saddle. On a conductor's layer the same fits are used, and are less sure, since they were made on insulators. They're corrected there by half of their mean miss on the clean face, for that precursor or else for others. Every site is taken to cover 0.2 nm², to match the calculated one, to ignore its neighbours and to trap each molecule that strikes it while it's empty. Desorption follows from that by detailed balance. “At once” marks a constant over kT/h, about 10¹³ s⁻¹, where this theory fails and no spread is given. A reaction's rate is how fast an unreacted site is converted for good, if that were its only reaction. A product can fall back until its by-product leaves, or until a further step uses it up, which is assumed to take a second. Only the time that a site spends unreacted is counted, so a rate can exceed that step's. An H atom that splits off an arriving molecule on a metal is assumed not to return. The rate includes the wait for a molecule, so it can't exceed the collisions, and methods that all reach that limit may still differ on the barrier. Tunnelling, other conformers and a weakly bound molecule's free gliding are left out, so the spread isn't the whole error. These are single steps on an ideal face, and not rates of growth."}, "known_errors": ["This method's transition states missed our check against measurements: r²SCAN+rVV10 put 18 of 19, mostly of small molecules on silicon and metals, lower against the gas than experiments do, and was off by 0.38 eV on average (76% of their mean size, or 3.7 decades in a rate at 250 °C), and rev-vdW-DF2 by 0.30 eV (59%). A second check judged r²SCAN+rVV10's mean errors by pass marks that we fixed beforehand. Its measurements are mostly of small molecules, and its desorptions mostly of weakly bound ones, near 200 K. The 55 free-energy barriers to desorption from metals were 22% off, mostly too high, which passes, but is no better than guessing one value for all (rev-vdW-DF2 was 30% off, mostly too low, and misses). Without Au and Ag r²SCAN+rVV10's error is 32%, which would miss. The 31 on bare oxides and graphite were 18% off, which passes (rev-vdW-DF2 was 29% off, and misses). The 20 prefactors of desorption were 1.5 decades off, mostly too high, which only just passes, but is no better than guessing one value for all. The 16 free-energy barriers to a first reaction on metals were 26% off, mostly too low, which misses (rev-vdW-DF2 was 26% off, mostly too low, and misses). The 14 free-energy barriers to a layer's decomposition on metals were 51% off, mostly too high, which misses, and is no better than guessing one value for all (rev-vdW-DF2 was 50% off, and misses). The worst was four times too high, in a perfect layer that left its fragments no free site, and 3 more layers gave no value. The 10 chances that a precursor reacts at a collision were 4.2 decades off, too high in 8, which misses, and is no better than guessing one value for all (rev-vdW-DF2 was 4.0 decades off, too high in 8, and misses). About half of those references are our estimates from the dose that saturates a face, whereas the calculation is for its best site. The 12 chances that H₂ or CH₄ reacts at a collision with a metal were 1.6 decades off, too high in 12, which passes (rev-vdW-DF2 was 1.0 decades off, too high in 10, and passes). The 43 full layers' densities were 27% off, which misses. On metals the outcome was right for 42 of 43 molecules that react on heating, and 18 of 27 that leave whole, which misses. Another 5 of its slowest cases hadn't ended. No rate was checked for a precursor of Mo, Ru or Hf, on a native oxide, or for any precursor on a layer.", "The layer is one packing in a small periodic cell, on an ideal slab, and a missing molecule repeats in every cell. A real layer has a range of gaps, and boundaries and dirt, and can spread aside to make room. A co-reactant can also change it, as by hydrolysing a silane's remaining ligands. So these numbers don't say whether a real film grows. No barrier in a layer has been checked against a measurement.", "Forty cases on layers were searched again, from another seed and with twice the effort. In r²SCAN+rVV10, 76 bound states moved by 0.06 eV on average (5% of the binding), and three were lower by 0.2 to 0.9 eV. 126 reactions' tops moved by 0.15 eV (13% of their mean distance from the gas's level): 12 were lower by 0.2 to 1.3 eV, and 14 higher by 0.2 to 1.0. So the fastest rate at 250 °C moved over a hundredfold on 17 of 75 faces. Both searches share their potentials and their rules for sites, and can miss the same path.", "Outside the rates, energies are electronic ones, extrapolated to no smearing, with no zero-point, thermal or entropy terms and no spin–orbit coupling. They hold for this slab and coverage, and the slab's size wasn't varied for this case.", "These are calculated steps on ideal slabs, and no forecast of whether or where a film grows, even where the methods agree. A rule that we built on such steps called 22 of 50 published cases of selective deposition rightly (44%), where always saying “no selectivity” gets 25."], "on_the_full_layer": {"the_layer_alone": {"room_above_the_roomiest_site_Å": 3.6, "work_function_eV": 3.76, "dipole_e_Å": 1.19}, "binding": {"value": {"quantity": "adsorption energy of the whole precursor, which is negative where it binds", "eV": {"r²SCAN+rVV10": -1.03, "optB88-vdW": -1.14, "rev-vdW-DF2": -0.88}, "agreement": "The slab's 3 methods with dispersion agree on the sign, and span 0.26 eV, or 25% of r²SCAN+rVV10's value."}, "held_by": "no bond or hydrogen bond, going by distances", "shortest_distances_Å": {"its H to the face's Ru": 2.56}, "height_of_its_Ru_above_the_undisturbed_layer's_highest_heavy_atom_Å": 2.9, "bader_charge_of_the_bound_molecule_e": -0.01}, "reactions": [{"sort": "scission of one of its C–H bonds", "equation": "Ru(EtCp)₂ → C₁₄H₁₇Ru* + H*, by C–H scission", "outcome": "DFT converged a saddle, which in the learned potential leads from the whole precursor to the products. On the way in between the inhibitors, the potential found no hump that lay above both its own top of the reaction and a level 1.1 eV under the gas.", "values": [{"quantity": "energy of the saddle, from the layer and the gas apart", "eV": {"r²SCAN+rVV10": 0.0, "optB88-vdW": 0.12, "rev-vdW-DF2": 0.22}, "agreement": "The slab's 3 methods with dispersion span 0.22 eV."}, {"quantity": "barrier, from the bound precursor to the saddle", "eV": {"r²SCAN+rVV10": 1.03, "optB88-vdW": 1.26, "rev-vdW-DF2": 1.1}, "agreement": "The slab's 3 methods with dispersion span 0.23 eV, or 22% of r²SCAN+rVV10's value."}, {"quantity": "that top less the same reaction's on the clean face, each from its own reactants apart, in its own cell and at its own best site, which needn't be the same one", "eV": {"r²SCAN+rVV10": 2.94, "optB88-vdW": 2.52, "rev-vdW-DF2": 2.74}, "agreement": "The slab's 3 methods with dispersion agree on the sign, and span 0.42 eV, or 14% of r²SCAN+rVV10's value."}, {"quantity": "reaction energy with all the products on the surface, from the layer and the gas apart", "eV": {"r²SCAN+rVV10": -0.11, "optB88-vdW": 0.01, "rev-vdW-DF2": 0.13}, "agreement": "The slab's 3 methods with dispersion disagree on the sign, and span 0.24 eV, or 218% of r²SCAN+rVV10's value."}], "states": [{"state": "the reaction's top", "energy_eV": 0.0, "lengths_Å": {"C143–H152": 1.63, "H152–Ru92": 1.74, "C143–Ru92": 2.22}, "height_of_its_Ru_above_the_undisturbed_layer's_highest_heavy_atom_Å": 2.0, "bonded_neighbours_Å": {"Ru92": "H152 1.74, C143 2.22, 9 Ru at 2.65 to 2.77", "C143": "C142 1.44, C144 1.44, Ru92 2.22, Ru137 2.31", "H152": "Ru92 1.74, Ru97 1.85"}, "bader_charges_e": {"Ru92": 0.16, "C143": -0.27, "H152": -0.01}, "work_function_eV": 3.55, "dipole_e_Å": 1.36}, {"state": "the products on the surface", "energy_eV": -0.11, "lengths_Å": {"C143–H152": 2.14, "H152–Ru92": 1.73, "C143–Ru92": 2.17}, "height_of_its_Ru_above_the_undisturbed_layer's_highest_heavy_atom_Å": 2.0, "bonded_neighbours_Å": {"Ru92": "H152 1.73, C143 2.17, 9 Ru at 2.65 to 2.81", "C143": "C144 1.45, C142 1.45, Ru92 2.17, Ru137 2.31", "H152": "Ru92 1.73, Ru97 1.77, Ru93 1.88"}, "bader_charges_e": {"Ru92": 0.22, "C143": -0.26, "H152": -0.18}, "work_function_eV": 3.65, "dipole_e_Å": 1.28}], "positions_Å": {"the reaction's top": "Ru92 5.35 7.75 12.47; Ru97 3.97 10.09 12.55; Ru137 5.07 8.58 16.75; C138 5.42 6.46 16.71; C139 4.01 6.68 16.58; C140 2.93 6.17 17.47; C141 3.38 5.85 18.89; C142 3.84 7.42 15.36; C143 5.09 7.58 14.67; C144 6.07 7.08 15.60; H145 5.91 5.95 17.53; H146 2.10 6.89 17.49; H147 2.51 5.26 17.02; H148 4.13 5.05 18.89; H149 2.54 5.51 19.49; H150 3.82 6.72 19.36; H151 2.88 7.77 14.99; H152 4.70 8.81 13.68; H153 7.14 7.14 15.48; C154 4.59 10.68 17.23; C155 4.17 9.85 18.31; C156 2.79 9.74 18.89; C157 1.67 9.97 17.89; C158 5.34 9.19 18.81; C159 6.47 9.63 18.05; C160 6.00 10.54 17.07; H161 3.94 11.30 16.63; H162 2.68 8.76 19.36; H163 2.70 10.47 19.71; H164 1.71 10.97 17.46; H165 0.70 9.85 18.36; H166 1.75 9.26 17.06; H167 5.37 8.50 19.63; H168 7.49 9.31 18.18; H169 6.62 11.05 16.34"}}], "not_searched": ["No attack on the inhibitor was searched, since none of the usual sorts suits it and this precursor.", "The clean face's reaction Ru(EtCp)₂ → Ru(EtCp)* + EtCp* wasn't searched here."], "rates": {"celsius": [150, 250, 350], "gas_pressure_Pa": 10, "log10_collisions_with_a_site_per_second": [4.2, 4.1, 4.1], "the_whole_molecule": {"vibrations": "estimated", "entropy_of_adsorption_J_per_mol_K_at_250_C_and_1_bar": -198, "desorption": {"log10_prefactor_per_second_at_250_C": 18.2, "arrhenius_activation_energy_eV_at_250_C": {"r²SCAN+rVV10": 0.92, "rev-vdW-DF2": 0.76, "optB88-vdW": 1.03}, "log10_rate_constant_per_second": {"r²SCAN+rVV10": [7.3, 9.4, 10.8], "rev-vdW-DF2": [9.1, 10.9, 12.1], "optB88-vdW": [6.0, 8.4, 9.9], "spread": [3.1, 2.5, 2.2]}}, "log10_share_of_sites_taken_if_it_did_not_react": {"r²SCAN+rVV10": [-3.1, -5.3, -6.7], "rev-vdW-DF2": [-5.0, -6.8, -8.0], "optB88-vdW": [-1.8, -4.2, -5.8], "spread": [3.2, 2.6, 2.2]}}, "reactions": [{"equation": "Ru(EtCp)₂ → C₁₄H₁₇Ru* + H*, by C–H scission", "note": "By r²SCAN+rVV10 at 150 °C its H could return within a second, so its rate holds only if that H is carried off.", "vibrations": "estimated", "over_its_transition_state_from_the_bound_molecule": {"log10_prefactor_per_second_at_250_C": 12.7, "arrhenius_activation_energy_eV_at_250_C": {"r²SCAN+rVV10": 0.82, "rev-vdW-DF2": 0.89, "optB88-vdW": 1.05}, "log10_rate_constant_per_second": {"r²SCAN+rVV10": [3.0, 4.8, 6.1], "rev-vdW-DF2": [2.1, 4.1, 5.5], "optB88-vdW": [0.2, 2.5, 4.2], "spread": [2.8, 2.3, 1.9]}}, "log10_reverse_rate_constant_per_second": {"r²SCAN+rVV10": [11.9, 12.0, 12.2], "rev-vdW-DF2": [12.0, 12.1, 12.2], "optB88-vdW": [11.8, 11.9, 12.1], "spread": [0.2, 0.2, 0.1]}, "log10_chance_that_a_colliding_molecule_reacts_before_it_leaves": {"r²SCAN+rVV10": [-4.4, -4.7, -4.8], "rev-vdW-DF2": [-7.1, -6.8, -6.6], "optB88-vdW": [-5.9, -5.8, -5.8], "spread": [2.7, 2.1, 1.8]}, "log10_rate_per_site_per_second": {"r²SCAN+rVV10": [-0.2, -0.5, -0.7], "rev-vdW-DF2": [-2.9, -2.7, -2.5], "optB88-vdW": [-1.7, -1.7, -1.7], "spread": [2.7, 2.2, 1.8]}}]}}, "on_the_layer_with_one_molecule_missing": {"the_layer_alone": {"room_above_the_roomiest_site_Å": 3.7, "work_function_eV": 3.99, "dipole_e_Å": 1.0}, "binding": {"value": {"quantity": "adsorption energy of the whole precursor, which is negative where it binds", "eV": {"r²SCAN+rVV10": -1.21, "optB88-vdW": -1.29, "rev-vdW-DF2": -1.02}, "agreement": "The slab's 3 methods with dispersion agree on the sign, and span 0.27 eV, or 22% of r²SCAN+rVV10's value."}, "held_by": "no bond or hydrogen bond, going by distances", "shortest_distances_Å": {"its H to the face's Ru": 2.83}, "height_of_its_Ru_above_the_undisturbed_layer's_highest_heavy_atom_Å": 3.0, "bader_charge_of_the_bound_molecule_e": -0.06}, "reactions": [{"sort": "scission of one of its C–H bonds", "equation": "Ru(EtCp)₂ → C₁₄H₁₇Ru* + H*, by C–H scission", "outcome": "DFT converged a saddle. On the way in between the inhibitors, the potential found no hump that lay above both its own top of the reaction and a level 1.1 eV under the gas.", "doubts": ["Some of these results are doubtful; see the notes after them."], "values": [{"quantity": "energy of the saddle, from the layer and the gas apart", "eV": {"r²SCAN+rVV10": -0.41, "optB88-vdW": -0.26, "rev-vdW-DF2": -0.14}, "agreement": "The slab's 3 methods with dispersion agree on the sign, and span 0.27 eV, or 66% of r²SCAN+rVV10's value."}, {"quantity": "barrier, from the bound precursor to the saddle", "eV": {"r²SCAN+rVV10": 0.8, "optB88-vdW": 1.03, "rev-vdW-DF2": 0.88}, "agreement": "The slab's 3 methods with dispersion span 0.23 eV, or 29% of r²SCAN+rVV10's value."}, {"quantity": "that top less the same reaction's on the clean face, each from its own reactants apart, in its own cell and at its own best site, which needn't be the same one", "eV": {"r²SCAN+rVV10": 2.54, "optB88-vdW": 2.14, "rev-vdW-DF2": 2.38}, "agreement": "The slab's 3 methods with dispersion agree on the sign, and span 0.40 eV, or 16% of r²SCAN+rVV10's value."}, {"quantity": "reaction energy with all the products on the surface, from the layer and the gas apart", "eV": {"r²SCAN+rVV10": -0.85, "optB88-vdW": -0.65, "rev-vdW-DF2": -0.52}, "agreement": "The slab's 3 methods with dispersion agree on the sign, and span 0.33 eV, or 39% of r²SCAN+rVV10's value."}], "states": [{"state": "the reaction's top", "energy_eV": -0.41, "lengths_Å": {"C129–H136": 1.64, "H136–Ru94": 1.75, "C129–Ru94": 2.17}, "height_of_its_Ru_above_the_undisturbed_layer's_highest_heavy_atom_Å": 2.1, "bonded_neighbours_Å": {"Ru94": "H136 1.75, C129 2.17, 9 Ru at 2.68 to 2.73", "C129": "C135 1.44, C130 1.45, Ru94 2.17, Ru128 2.35", "H136": "Ru94 1.75, Ru93 1.96"}, "bader_charges_e": {"Ru94": 0.14, "C129": -0.26, "H136": -0.06}, "work_function_eV": 3.59, "dipole_e_Å": 1.34}, {"state": "the products on the surface", "energy_eV": -0.85, "lengths_Å": {"C129–H136": 4.08, "H136–Ru94": 4.15, "C129–Ru94": 2.12}, "height_of_its_Ru_above_the_undisturbed_layer's_highest_heavy_atom_Å": 2.0, "bonded_neighbours_Å": {"Ru94": "C129 2.12, 9 Ru at 2.66 to 2.73", "C129": "C135 1.44, C130 1.46, Ru94 2.12, Ru128 2.37", "H136": "Ru88 1.85, Ru93 1.85, Ru92 1.86"}, "bader_charges_e": {"Ru94": 0.14, "C129": -0.28, "H136": -0.25}, "work_function_eV": 3.57, "dipole_e_Å": 1.36}], "positions_Å": {"the reaction's top": "Ru93 2.74 7.76 12.31; Ru94 0.03 7.77 12.51; Ru128 1.39 7.82 16.64; C129 0.09 7.76 14.68; C130 -0.07 6.62 15.57; C131 0.10 5.20 15.19; C132 0.28 4.21 16.33; C133 -0.60 7.09 16.83; C134 -0.63 8.52 16.79; C135 -0.15 8.92 15.50; H136 1.33 7.51 13.65; H137 -0.76 4.86 14.57; H138 0.98 5.12 14.52; H139 1.11 4.50 16.97; H140 0.49 3.21 15.93; H141 -0.63 4.13 16.94; H142 -0.89 6.47 17.66; H143 -0.97 9.17 17.58; H144 -0.09 9.94 15.15; C145 3.10 6.64 17.34; C146 3.65 7.80 16.71; C147 4.77 7.79 15.72; C148 6.09 7.47 16.43; C149 3.15 8.94 17.40; C150 2.32 8.49 18.48; C151 2.30 7.06 18.44; H152 3.30 5.62 17.05; H153 4.58 7.05 14.93; H154 4.84 8.76 15.24; H155 6.07 6.47 16.86; H156 6.28 8.18 17.24; H157 6.93 7.53 15.73; H158 3.38 9.97 17.17; H159 1.80 9.12 19.19; H160 1.75 6.42 19.12"}, "notes_on_the_results": {"doubts": ["Its saddle wasn't followed down to the reactants and the products."]}}], "not_searched": ["No further reaction was searched, since in the learned potential the precursor reacts freely with the face itself."], "rates": {"celsius": [150, 250, 350], "gas_pressure_Pa": 10, "log10_collisions_with_a_site_per_second": [4.2, 4.1, 4.1], "the_whole_molecule": {"vibrations": "estimated", "entropy_of_adsorption_J_per_mol_K_at_250_C_and_1_bar": -198, "desorption": {"log10_prefactor_per_second_at_250_C": 18.2, "arrhenius_activation_energy_eV_at_250_C": {"r²SCAN+rVV10": 1.1, "rev-vdW-DF2": 0.9, "optB88-vdW": 1.17}, "log10_rate_constant_per_second": {"r²SCAN+rVV10": [5.1, 7.6, 9.3], "rev-vdW-DF2": [7.4, 9.5, 10.9], "optB88-vdW": [4.2, 6.9, 8.7], "spread": [3.2, 2.6, 2.2]}}, "log10_share_of_sites_taken_if_it_did_not_react": {"r²SCAN+rVV10": [-1.0, -3.5, -5.2], "rev-vdW-DF2": [-3.3, -5.4, -6.8], "optB88-vdW": [-0.3, -2.8, -4.6], "spread": [3.0, 2.6, 2.2]}}, "reactions": [{"equation": "Ru(EtCp)₂ → C₁₄H₁₇Ru* + H*, by C–H scission", "note": "By r²SCAN+rVV10 at 150 °C its H could return within a second, so its rate holds only if that H is carried off.", "vibrations": "estimated", "over_its_transition_state_from_the_bound_molecule": {"log10_prefactor_per_second_at_250_C": 12.9, "arrhenius_activation_energy_eV_at_250_C": {"r²SCAN+rVV10": 0.59, "rev-vdW-DF2": 0.67, "optB88-vdW": 0.81}, "log10_rate_constant_per_second": {"r²SCAN+rVV10": [5.9, 7.2, 8.2], "rev-vdW-DF2": [5.0, 6.5, 7.5], "optB88-vdW": [3.3, 5.1, 6.4], "spread": [2.6, 2.1, 1.8]}}, "log10_reverse_rate_constant_per_second": {"r²SCAN+rVV10": [8.0, 8.9, 9.5], "rev-vdW-DF2": [8.6, 9.4, 10.0], "optB88-vdW": [8.6, 9.4, 9.9], "spread": [0.6, 0.5, 0.5]}, "log10_chance_that_a_colliding_molecule_reacts_before_it_leaves": {"r²SCAN+rVV10": [-0.1, -0.5, -1.2], "rev-vdW-DF2": [-2.5, -3.0, -3.4], "optB88-vdW": [-1.0, -1.8, -2.4], "spread": [2.4, 2.5, 2.2]}, "log10_rate_per_site_per_second": {"r²SCAN+rVV10": [4.1, 3.6, 2.9], "rev-vdW-DF2": [1.7, 1.1, 0.7], "optB88-vdW": [2.9, 2.3, 1.7], "spread": [2.4, 2.5, 2.2]}}]}}, "run_times": ["annealing of the layer with the learned potential PET-MAD and D3(BJ), 2 runs (127 to 136 atoms): 324 to 341 s each on 16 vCPUs (Intel Xeon).", "search for the precursor's poses on the layer with the learned potential PET-MAD and D3(BJ), 2 runs (160 to 169 atoms): 833 to 1,197 s each on 16 vCPUs (AMD EPYC).", "search for the precursor's reaction in the layer with the learned potential PET-MAD and D3(BJ), 2 runs (160 to 169 atoms): 1,945 to 2,922 s each on 16 vCPUs (AMD EPYC, Intel Xeon).", "r²SCAN+rVV10 relaxation of a molecule in the DFT code, with the learned potential PET-MAD choosing the steps (33 atoms): 253 s on 16 vCPUs (AMD EPYC).", "r²SCAN+rVV10 single point of a molecule in the DFT code, with a search for lower electronic states (33 atoms): 33 s on 16 vCPUs (AMD EPYC).", "r²SCAN+rVV10 relaxation, with the learned potential PET-MAD choosing the steps, 13 runs (127 to 169 atoms): 64 to 1,529 s each on 16 vCPUs (AMD EPYC, Intel Xeon).", "anneals by molecular dynamics, and relaxations with a learned potential, and not DFT, 6 runs (160 to 169 atoms): 77 to 158 s each on one shared H100.", "r²SCAN+rVV10 single point, with a search for lower electronic states, 8 runs (127 to 169 atoms): 1,478 to 2,040 s each on 16 vCPUs (AMD EPYC).", "r²SCAN+rVV10 search for a saddle in the DFT code, with the learned potential PET-MAD choosing the steps, 3 runs (160 to 169 atoms): 403 to 1,124 s each on 16 vCPUs (AMD EPYC, Intel Xeon).", "rev-vdW-DF2 single point, with a search for lower electronic states, 8 runs (127 to 169 atoms): 555 to 2,271 s each on 16 vCPUs (AMD EPYC, Intel Xeon).", "optB88-vdW single point, with a search for lower electronic states, 8 runs (127 to 169 atoms): 683 to 3,032 s each on 16 vCPUs (AMD EPYC, Intel Xeon).", "rev-vdW-DF2 single point of a molecule in the DFT code, with a search for lower electronic states (33 atoms): 31 s on 16 vCPUs (Intel Xeon).", "optB88-vdW single point of a molecule in the DFT code, with a search for lower electronic states (33 atoms): 23 s on 16 vCPUs (AMD EPYC)."]}